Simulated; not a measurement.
{"formula": "ZrSnF6", "space_group": "Cmme", "property": "refractive index and optical absorption", "method": {"name": "r²SCAN+rVV10 by independent particles, moved to HSE06's gap, without excitons, local fields, phonons or spin–orbit coupling", "program": "dft", "known_error": "In our tests on 54 crystals with direct gaps over 1.2 eV, it missed the refractive index measured below the gap by 3% on average, while Abbe numbers were about a quarter too high, and absorption near the edge was often only half the measured."}, "notes": ["Local fields would lower the index and the absorption most for light polarised perpendicular to its layers. In our tests on four layered semiconductors, that index less the one within the layers was 0.2 to 0.6 too high, so a large birefringence may be half the real one, and a small one many times too small or of the wrong sign.", "The onsets rest on HSE06's gap, which is too narrow in such halides, and leave out excitons, which lower a real edge and so take back part of that error. In our tests on five, that gap lay from 1.5 eV under the measured edge of absorption to 0.3 above it.", "Coordinates of k are in the reciprocal axes of the conventional cell.", "The remaining notes are on the crystal's structure and ground state.", "The gap of a halide in r²SCAN+rVV10 is typically 25 to 35% too narrow, by our tests."], "caution": "The crystal's structure or ground state is in some doubt; see the notes after the results.", "structure": {"cell": {"a": 7.385, "b": 11.405, "c": 5.23}, "sites": [["Zr", "4a", 0.25, 0, 0], ["Sn", "4g", 0, 0.25, 0.4847], ["F", "8m", 0, 0.0626, 0.8222], ["F", "16o", 0.1813, 0.1319, 0.2494]], "relaxed_in": "r²SCAN+rVV10", "starting_structure": "a guess, made by putting other elements into another crystal's structure, and relaxing or resizing it with learned potentials"}, "values": {"refractive_index_at_long_wavelengths": 1.73, "electronic_permittivity": 3.01, "refractive_index_at_589_nm": 1.76, "refractive_index_at_589_nm_by_polarisation": {"along a": 1.79, "along b": 1.77, "along c": 1.74}, "birefringence_at_long_wavelengths": 0.043, "birefringence_at_589_nm": 0.049, "abbe_number": 35, "onset_of_direct_absorption_at_1_per_μm_eV": 5.35, "onset_above_band_gap_eV": 0.01, "onset_of_direct_absorption_at_10_per_μm_eV": 5.53, "direct_absorption_at_589_nm_per_μm": 0, "efficiency_of_an_ideal_solar_cell_0.5_μm_thick_by_direct_absorption_percent": 0.0}, "ground_state": {"method": "r²SCAN+rVV10", "program": "dft", "energy_above_hull_meV_per_atom": 7, "magnetic_order": "none"}, "notes_on_the_results": {"notes": ["Every transition is moved up by 0.80 eV, which makes the least direct gap 5.34 eV, as in HSE06. That is also its band gap.", "The transition across r²SCAN+rVV10's least direct gap, at the zone-boundary point k = (0, 1, 0.5), is allowed: its Kane energy 2|p|²/m is 1.77 eV, as a mean over polarisations (5.3 along a, 0.00 along b and 0.00 along c).", "Some polarisation reaches 1 per μm at 5.34 eV, and at 5.66 eV all of them do, a spread of 0.32 eV. By axis, it is first reached at 5.34 eV along a, 5.66 eV along b and 5.59 eV along c.", "Up to 12 eV, the mean ε₂, smoothed by 0.1 eV, has peaks of 1.9 at 5.8 eV, 5.3 at 6.9 eV, 2.8 at 7.7 eV and 3.7 at 9.8 eV.", "The remaining notes are on the crystal's structure and ground state.", "The crystal lies 7 meV per atom above another structure of this formula, a measured one (COD 1567866) in space group P2/c."]}, "run_times": {"this_property": ["HSE06 single point with band energies (16 atoms, 36 k-points, bands at 8 k-points): 15 s on 16 vCPUs (AMD EPYC).", "r²SCAN+rVV10 single point with independent-particle optics (16 atoms, 72 k-points, 36-point k-mesh for the optics, 126 bands, k·p interpolation between the k-points): 45 s on 4 vCPUs (AMD EPYC).", "r²SCAN+rVV10 single point with independent-particle optics (16 atoms, 72 k-points, 1 k-point for the optics, 41 empty bands): 19 s on 4 vCPUs (AMD EPYC).", "Together these used 8.3 vCPU-minutes."]}}